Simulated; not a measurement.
{"guest": "F", "face": "ε-TaN(10-11)", "about": "F on the face and between the atoms under it. That bears on whether it gathers at the face of a growing film of TaN, or is buried in it. The face was cut from the crystal with a = 5.21, c = 2.91 Å, with N outermost.", "coverage": "1 F atom in the cell, or 1.2 on each nm²", "method": "Plane-wave PAW DFT in VASP 6.6.1, with its usual datasets at 450 eV. rev-vdW-DF2 made the structures, from the proposals of the learned potential PET-MAD. RPBE, BEEF-vdW and r²SCAN+rVV10 are single points on those, with all lengths scaled to each one's own lattice. The face is an ideal one, in a small cell with no other defect, and energies are electronic unless they say otherwise. The slab is Ta45N45, 11.6 Å thick with its lowest 33 atoms held, in a cell of 0.84 nm² by 25.2 Å. Its k-mesh is 2×2 shifted for structures and 4×4 shifted for energies, which are extrapolated from a Gaussian smearing of 0.2 eV, and have a dipole correction. The slab's runs have no spin, and each state was tested for a magnet from one start in rev-vdW-DF2. Against rev-vdW-DF2's, lengths are +0.8% in RPBE, +0.4% in BEEF-vdW, -0.2% in r²SCAN+rVV10. A depth is measured from the surface that a ball of radius 4 Å traces as it rolls over the film's nuclei. An atom is on the face where that is negative, shallow down to 2.15 Å, and deep from there to 4.3 Å.", "search": "PET-MAD relaxed 224 starts of the atom, on the face and under it, and found 11 minima that leave the other atoms on their sites. DFT relaxed the lowest few of each zone. A zone's state is the lowest that ended there. Any structure in which whole planes of the film had slid was set aside, even if lower, since these values are for the unfaulted film. PET-MAD then tried 96 bands between near minima, and 48 pushes of the atom. A top is the highest saddle that DFT converged on the lowest route that was found between two states, and was followed down on both sides. A route may begin at any site on the face whose depth is less than −0.8 Å, since moves along the face are taken to be easier. A lower state or route may exist, and a hop this near the face needn't have the bulk's barrier.", "known_errors": ["Our check against measurements, mostly quoted ones, had only lone atoms in pure metals, with no halogen and only two on a lattice site. It added the interstitials' zero-point energies. For the deepest H's energy against the enthalpy of solution in the bulk, in 14 cases (H), rev-vdW-DF2 was off by a mean 0.11 eV (24% of their mean size), and by 21% in the changes between them, which met our mark. The first figure is 42% in RPBE, 52% in BEEF-vdW and 23% in r²SCAN+rVV10. For the face's state against the deepest, beside the enthalpy of segregation, in 15 cases (C, S, Si and H), rev-vdW-DF2 was off by a mean 0.29 eV (23% of their mean size), and by 56% in the changes between them, which missed our mark. The first figure is 25% in RPBE, 25% in BEEF-vdW and 30% in r²SCAN+rVV10. Those on a lattice site were off by 0.70 eV (50%) and 0.75 eV (79%), against measurements that we had marked beforehand as weak.", "For the barriers against measured ones, most of which are of diffusion in the bulk and were set beside the inner hop's, in 15 cases (C, H, N and O), rev-vdW-DF2 was off by a mean 0.24 eV (18% of their mean size), and by 34% in the changes between them, which missed our mark. The first figure is 17% in RPBE, 19% in BEEF-vdW and 19% in r²SCAN+rVV10.", "In random samples, the differences between a case's states and tops moved by a mean 0.01 eV (1% of their mean size) and at most 0.10 eV, in 174 cases, with two more k-points each way in rev-vdW-DF2. Lone atoms' formation energies then moved by a mean 0.01 eV (1% of their mean size) and at most 0.14 eV, in 171 cases. The Bader charges' grid wasn't tested.", "Our DFT code, a second code with its own datasets, differed on the energies between states and tops by a mean 0.02 eV (1% of their mean size) and at most 0.14 eV, in 122 cases, and in r²SCAN+rVV10 by a mean 0.02 eV (1% of their mean size) and at most 0.15 eV, in 122 cases. It didn't repeat the formation energies.", "On lattice sites, a larger slab moved those differences in rev-vdW-DF2 by a mean 0.11 eV (13% of their mean size) and at most 0.53 eV, in 18 cases, and the formation energies by a mean 0.09 eV (5% of their mean size) and at most 0.59 eV, in 20 cases.", "Between the atoms, a larger slab moved those differences in rev-vdW-DF2 by a mean 0.08 eV (4% of their mean size) and at most 0.37 eV, in 9 cases, and the formation energies by a mean 0.05 eV (4% of their mean size) and at most 0.20 eV, in 9 cases.", "With three times the starts, on the same potential, 1 of 119 states and 1 of 15 tops were new or over 0.05 eV lower."], "states": {"on the face": {"formation_energy_eV": {"from": "HF less ½ H2, in the gas", "rev-vdW-DF2": -2.42, "RPBE": -2.23, "BEEF-vdW": -2.45, "r²SCAN+rVV10": -2.59, "range": "0.36 eV, 15% of their mean size", "signs": "agree"}, "in_rev-vdW-DF2": {"depth_Å": -1.91, "height_over_the_clean_face's_outermost_atoms_Å": 1.31, "nearest_neighbours_Å": {"Ta": [1.91]}, "bader_charge_e": -0.67, "largest_move_of_a_film_atom_Å": 0.15, "strain_energy_of_the_film_without_its_guests_on_the_structures_mesh_eV": 0.26, "wavenumbers_cm-1": "108 150 579", "it_and_its_neighbours_Å": "F 0.00 0.00 1.31; Ta -0.06 0.81 -0.42"}}, "shallow": {"formation_energy_eV": {"from": "HF less ½ H2, in the gas", "rev-vdW-DF2": 1.66, "RPBE": 2.29, "BEEF-vdW": 1.87, "r²SCAN+rVV10": 1.45, "range": "0.84 eV, 46% of their mean size", "signs": "agree"}, "energy_over_that_on_the_face_eV": {"rev-vdW-DF2": 4.08, "RPBE": 4.52, "BEEF-vdW": 4.32, "r²SCAN+rVV10": 4.04, "range": "0.48 eV, 11% of their mean size", "signs": "agree"}, "in_rev-vdW-DF2": {"depth_Å": 1.74, "height_over_the_clean_face's_outermost_atoms_Å": -2.64, "nearest_neighbours_Å": {"Ta": [2.09, 2.12, 2.12, 2.12], "N": [2.31, 2.36, 2.37, 2.38, 2.4, 2.43]}, "bader_charge_e": -0.76, "largest_move_of_a_film_atom_Å": 0.24, "strain_energy_of_the_film_without_its_guests_on_the_structures_mesh_eV": 0.89, "wavenumbers_cm-1": "483 520 524", "it_and_its_neighbours_Å": "F 0.00 0.00 -2.64; Ta -1.60 -1.14 -3.34; Ta -0.75 0.21 -0.67; Ta 0.40 1.77 -3.74; Ta 1.91 -0.89 -2.89; N -0.64 2.05 -1.78; N 0.16 -2.26 -3.29; N -1.54 0.74 -4.28; N 1.06 -0.86 -0.69; N 2.03 1.26 -2.38; N 1.13 -0.04 -4.78"}}, "deep": {"formation_energy_eV": {"from": "HF less ½ H2, in the gas", "rev-vdW-DF2": 1.45, "RPBE": 2.06, "BEEF-vdW": 1.63, "r²SCAN+rVV10": 1.21, "range": "0.85 eV, 54% of their mean size", "signs": "agree"}, "energy_over_that_on_the_face_eV": {"rev-vdW-DF2": 3.86, "RPBE": 4.29, "BEEF-vdW": 4.08, "r²SCAN+rVV10": 3.81, "range": "0.48 eV, 12% of their mean size", "signs": "agree"}, "in_rev-vdW-DF2": {"depth_Å": 3.61, "height_over_the_clean_face's_outermost_atoms_Å": -4.51, "nearest_neighbours_Å": {"Ta": [2.08, 2.09, 2.13, 2.14], "N": [2.34, 2.35, 2.35, 2.35, 2.4, 2.41]}, "bader_charge_e": -0.76, "largest_move_of_a_film_atom_Å": 0.16, "strain_energy_of_the_film_without_its_guests_on_the_structures_mesh_eV": 0.83, "wavenumbers_cm-1": "506 518 529", "it_and_its_neighbours_Å": "F 0.00 0.00 -4.51; Ta 0.64 -1.47 -5.83; Ta 1.61 -0.07 -3.18; Ta -0.41 1.90 -5.37; Ta -1.93 -0.29 -3.63; N -0.16 -0.72 -2.29; N -1.09 -2.06 -4.80; N 1.54 1.75 -4.23; N 0.62 0.41 -6.74; N -1.14 1.72 -3.30; N -2.03 0.45 -5.73"}}}, "barriers": {"rates": "By transition-state theory for one atom, at kT/h over the highest in free energy of the top and the two states, with no tunnelling or count of equivalent paths. Only that atom vibrates, harmonically and as in rev-vdW-DF2, with modes under 50 cm⁻¹ raised to that. At a top it has the two modes across its own motion.", "°C": [200, 300, 400], "from the face to the shallow state": {"route": "PET-MAD's route has 8 saddles, of which DFT tried the highest 4. DFT tried the tops of 2 routes.", "inward": {"barrier_eV": {"rev-vdW-DF2": 4.9, "RPBE": 5.12, "BEEF-vdW": 4.98, "r²SCAN+rVV10": 4.94, "range": "0.22 eV, 4% of their mean size"}, "rev-vdW-DF2_zero_point_change_to_the_top_eV": 0.01, "rev-vdW-DF2_prefactor_at_300_°C_per_s": "1.3e+12", "log10_rate_constant_per_s": {"rev-vdW-DF2": [-40.1, -31.0, -24.6], "RPBE": [-42.5, -33.0, -26.3], "BEEF-vdW": [-41.0, -31.8, -25.2], "r²SCAN+rVV10": [-40.6, -31.4, -24.9], "range": [2.4, 2.0, 1.7]}}, "outward": {"no_single_barrier_or_rate": "On PET-MAD the route passes a minimum 0.5 eV under this state, at a depth of 1.8 Å, from which it has to climb 1.0 eV. If it is that deep, it would hold the atom, and the top's height wouldn't give the time that this way takes.", "top_over_this_state_eV": {"rev-vdW-DF2": 0.81, "RPBE": 0.6, "BEEF-vdW": 0.66, "r²SCAN+rVV10": 0.9, "range": "0.30 eV, 40% of their mean size"}}, "top_in_rev-vdW-DF2": {"depth_Å": 1.67, "height_over_the_clean_face's_outermost_atoms_Å": -2.52, "nearest_neighbours_Å": {"Ta": [2.13, 2.13, 2.13, 2.2], "N": [2.37, 2.38, 2.4, 2.48, 2.51, 2.55]}, "bader_charge_e": -0.78, "largest_move_of_a_film_atom_Å": 0.96, "strain_energy_of_the_film_without_its_guests_on_the_structures_mesh_eV": 2.11, "wavenumbers_cm-1": "482 510", "it_and_its_neighbours_Å": "F 0.00 0.00 -2.52; Ta -0.75 -0.14 -0.54; Ta -1.55 -1.23 -3.30; Ta 0.49 1.63 -3.79; Ta 1.93 -1.00 -2.90; N 2.07 1.14 -2.38; N -1.49 0.63 -4.27; N 1.16 -1.01 -0.68; N 0.20 -2.35 -3.27; N -0.45 1.84 -0.87; N 1.16 -0.19 -4.78"}, "minima_on_its_two_sides_in_rev-vdW-DF2": {"outer": {"is": "with one of the film's atoms moved by over 1.5 Å", "depth_Å": 1.79, "eV_against_the_top_on_the_structures_mesh": -1.0}, "inner": {"is": "shallow", "depth_Å": 1.74, "eV_against_the_top_on_the_structures_mesh": -0.82}}}, "from the shallow state to the deep state": {"route": "PET-MAD's route has 8 saddles, of which DFT tried the highest 2.", "inward": {"no_single_barrier_or_rate": "In rev-vdW-DF2 on the structures' mesh, the route passes a minimum 0.38 eV under this state, at a depth of 1.6 Å, from which it has to climb 2.89 eV. That minimum would hold the atom, and the top's height wouldn't give the time that this way takes.", "top_over_this_state_eV": {"rev-vdW-DF2": 2.47, "RPBE": 1.93, "BEEF-vdW": 2.08, "r²SCAN+rVV10": 2.56, "range": "0.63 eV, 28% of their mean size"}}, "outward": {"barrier_eV": {"rev-vdW-DF2": 2.69, "RPBE": 2.16, "BEEF-vdW": 2.32, "r²SCAN+rVV10": 2.79, "range": "0.63 eV, 25% of their mean size"}, "rev-vdW-DF2_zero_point_change_to_the_top_eV": -0.03, "rev-vdW-DF2_prefactor_at_300_°C_per_s": "1.0e+13", "log10_rate_constant_per_s": {"rev-vdW-DF2": [-15.3, -10.3, -6.8], "RPBE": [-9.7, -5.7, -2.9], "BEEF-vdW": [-11.4, -7.1, -4.1], "r²SCAN+rVV10": [-16.4, -11.3, -7.6], "range": [6.7, 5.6, 4.7]}}, "top_in_rev-vdW-DF2": {"depth_Å": 3.55, "height_over_the_clean_face's_outermost_atoms_Å": -4.23, "nearest_neighbours_Å": {"Ta": [1.95, 1.97], "N": [2.25, 2.33]}, "bader_charge_e": -0.8, "largest_move_of_a_film_atom_Å": 1.97, "strain_energy_of_the_film_without_its_guests_on_the_structures_mesh_eV": 3.06, "wavenumbers_cm-1": "312 720", "it_and_its_neighbours_Å": "F 0.00 0.00 -4.23; Ta -0.21 -0.73 -6.03; Ta 0.96 1.04 -2.86; N -0.87 0.12 -2.16; N -1.86 -1.27 -4.82"}, "minima_on_its_two_sides_in_rev-vdW-DF2": {"outer": {"is": "with one of the film's atoms moved by over 1.5 Å", "depth_Å": 2.84, "eV_against_the_top_on_the_structures_mesh": -2.5}, "inner": {"is": "with one of the film's atoms moved by over 1.5 Å", "depth_Å": 3.59, "eV_against_the_top_on_the_structures_mesh": -2.32}}}}, "doubts": ["Some of these results are doubtful; see the notes after them."], "notes_on_the_results": {"doubts": ["The shallow state isn't the lowest that was found. A structure with one of the film's atoms moved by over 1.5 Å lies 0.38 eV lower, in rev-vdW-DF2 on the structures' mesh, and such structures weren't sought for themselves.", "The top before the shallow state is mainly a motion of other atoms than the one that goes in, so its prefactors are rough."]}, "run_times": ["rev-vdW-DF2 single points on a crystal at several volumes in VASP (6 atoms): 472 s on 16 vCPUs (AMD EPYC).", "RPBE single points on a crystal at several volumes in VASP (6 atoms): 100 s on 16 vCPUs (AMD EPYC).", "BEEF-vdW single points on a crystal at several volumes in VASP (6 atoms): 478 s on 16 vCPUs (AMD EPYC).", "r²SCAN+rVV10 single points on a crystal at several volumes in VASP (6 atoms): 345 s on 16 vCPUs (Intel Xeon).", "a search with the learned potential PET-MAD, 6 runs (90 to 91 atoms): 27 to 9,641 s each on 16 vCPUs (AMD EPYC, Intel Xeon).", "rev-vdW-DF2 relaxation of a slab in VASP, with the learned potential PET-MAD choosing the steps, 12 runs (90 to 91 atoms): 674 to 1,132 s each on 16 vCPUs (AMD EPYC, Intel Xeon).", "rev-vdW-DF2 single point on a slab in VASP, with Bader's charges by critic2, 8 runs (90 to 91 atoms): 884 to 1,237 s each on 16 vCPUs (AMD EPYC, Intel Xeon).", "RPBE, BEEF-vdW and r²SCAN+rVV10 single points on a slab in VASP, 6 runs (90 to 91 atoms): 4,588 to 6,586 s each on 16 vCPUs (AMD EPYC, Intel Xeon).", "rev-vdW-DF2 test for spin in VASP (90 atoms): 1,275 s on 16 vCPUs (Intel Xeon).", "rev-vdW-DF2 test for spin, force constants of a guest, and single point without it in VASP, 5 runs (91 atoms): 2,122 to 6,585 s each on 16 vCPUs (AMD EPYC, Intel Xeon).", "rev-vdW-DF2 search for a saddle in VASP, with the learned potential PET-MAD choosing the steps, 7 runs (91 atoms): 962 to 2,190 s each on 16 vCPUs (AMD EPYC).", "rev-vdW-DF2 relaxations from a saddle's two sides in VASP, with the learned potential PET-MAD choosing the steps, 2 runs (91 atoms): 2,498 to 2,987 s each on 16 vCPUs (AMD EPYC, Intel Xeon).", "rev-vdW-DF2 relaxation of a molecule, and its single points in four functionals, in VASP, 2 runs (2 atoms): 132 to 278 s each on 16 vCPUs (AMD EPYC, Intel Xeon)."]}